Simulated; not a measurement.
{"material": "amorphous Ca₀.₆Si₀.₄O₁.₄ on 4H-SiC", "family": "amorphous insulators on GaN and silicon carbide", "design": {"channel": "4H-SiC", "host": "Ca", "guest": "Si", "share": 0.4, "nitrogen": 0}, "what": "one periodic stack of amorphous Ca₀.₆Si₀.₄O₁.₄ and 4H-SiC(0001), with two interfaces", "formula": "Ca27C120H24O75Si138", "method": "Quenched from the melt with the learned potential PET-MAD, and partly relaxed in r²SCAN with the channel's inner planes held. The barriers use this stack's line-up, HSE06 edges for the channel, and dielectric-dependent PBE0 edges for the vibrating glass. The channel is two mirrored halves, whose backs are capped with hydrogen and face each other across a gap.", "check_against_measurements": {"summary": "Barriers for holes were compared with 18 photoemission values from three groups, mostly of simple oxides on GaN. A change of insulator within one group's values was 0.63 eV off, against 1.03 eV for predicting no change, but among the metal oxides alone it was hardly better than predicting no change. Barriers for electrons failed the same check (1.6 eV off, no better than no change), and oxynitrides, the interface's own dipole and the other properties are unchecked.", "properties": {"barrier for holes": {"bar": "missed, with an error in a change of 0.63 eV, where 0.5 was allowed and predicting no change gives 1.03", "least_change_taken_as_resolved": "0.65 eV"}}, "failed": {"barrier for electrons": "an error in a change of 1.63 eV, against a bar of 0.50 and 1.60 for predicting no change"}}, "known_limit": "Against 12 measured cases on GaN and SiC, ten of this method's conduction edges were within about 0.8 eV, as often high as low. MgO's was about 3 eV too low, and that of an oxide of Al and Ti 1.5 eV too high. So a change in the barrier for electrons between insulators was no better than predicting none.", "caveats": ["By our own rule, a cell is partly crystallised if its cations' strongest Bragg peak is over half a perfect crystal's. Glassy ones have 0.15 to 0.4 of it, and some lie between.", "The hybrid's gaps of these glasses can miss those of real films by about 2 eV either way. Silica's is 9.9 eV against a measured 8.9 (Afanas'ev and Stesmans, 2000), and MgO's barriers on GaN are 2.3 eV for holes and 0.1 for electrons, against a measured 1.2 and 2.8 (Supardan and colleagues, 2019)."], "quench_ps": 13.8, "partly_crystallised": false, "strongest_bragg_peak_of_the_cations": 0.273, "barriers_ev": {"electrons": 1.168, "holes": 2.471}, "r2scan_gap_at_one_k_point_ev": 2.581, "largest_force_left_ev_angstrom": 0.081, "structure_from_learned_potential": {"lattice_angstrom": [[9.228, 5.328, 0.0], [-9.228, 5.328, 0.0], [0.0, 0.0, 47.597]], "sites_fractional": [["Si", 0.0027, 0.5033, 0.5779], ["Si", 0.1711, 0.8377, 0.5739], ["Si", 0.0031, 0.0021, 0.5751], ["Si", 0.1668, 0.3345, 0.5772], ["Si", 0.3352, 0.6693, 0.5789], ["Si", 0.33, 0.1628, 0.5746], ["Si", 0.4989, 0.504, 0.5782], ["Si", 0.6666, 0.8359, 0.5744], ["Si", 0.504, 0.0022, 0.5755], ["Si", 0.6706, 0.3385, 0.5768], ["Si", 0.8344, 0.6691, 0.5744], ["Si", 0.8336, 0.167, 0.5745], ["C", 0.1688, 0.6686, 0.5637], ["C", 0.3384, 0.0018, 0.5617], ["C", 0.1667, 0.1687, 0.5619], ["C", 0.3329, 0.5024, 0.5638], ["C", 0.4994, 0.8341, 0.5625], ["C", 0.5002, 0.3349, 0.5645], ["C", 0.666, 0.6682, 0.5629], ["C", 0.8358, 0.0012, 0.5623], ["C", 0.6683, 0.1704, 0.5626], ["C", 0.8359, 0.5021, 0.5629], ["C", 0.0025, 0.8358, 0.5619], ["C", 0.9999, 0.335, 0.5635], ["Si", 0.1672, 0.6665, 0.5235], ["Si", 0.3346, 0.0002, 0.5223], ["Si", 0.1666, 0.1675, 0.5227], ["Si", 0.3332, 0.5007, 0.5239], ["Si", 0.499, 0.8327, 0.523], ["Si", 0.5, 0.334, 0.5237], ["Si", 0.6657, 0.6665, 0.523], ["Si", 0.8341, 0.0003, 0.5225], ["Si", 0.6668, 0.1676, 0.5228], ["Si", 0.8339, 0.5, 0.5231], ["Si", 0.0003, 0.8337, 0.5224], ["Si", 0.0002, 0.334, 0.5234], ["C", 0.1667, 0.5, 0.5097], ["C", 0.3333, 0.8333, 0.5097], ["C", 0.1667, 1.0, 0.5097], ["C", 0.3333, 0.3333, 0.5097], ["C", 0.5, 0.6667, 0.5097], ["C", 0.5, 0.1667, 0.5097], ["C", 0.6667, 0.5, 0.5097], ["C", 0.8333, 0.8333, 0.5097], ["C", 0.6667, 1.0, 0.5097], ["C", 0.8333, 0.3333, 0.5097], ["C", 0.0, 0.6667, 0.5097], ["C", 0.0, 0.1667, 0.5097], ["Si", 0.1667, 0.5, 0.47], ["Si", 0.3333, 0.8333, 0.47], ["Si", 0.1667, 1.0, 0.47], ["Si", 0.3333, 0.3333, 0.47], ["Si", 0.5, 0.6667, 0.47], ["Si", 0.5, 0.1667, 0.47], ["Si", 0.6667, 0.5, 0.47], ["Si", 0.8333, 0.8333, 0.47], ["Si", 0.6667, 1.0, 0.47], ["Si", 0.8333, 0.3333, 0.47], ["Si", 0.0, 0.6667, 0.47], ["Si", 0.0, 0.1667, 0.47], ["C", 0.1667, 0.6667, 0.4567], ["C", 0.3333, 0.0, 0.4567], ["C", 0.1667, 0.1667, 0.4567], ["C", 0.3333, 0.5, 0.4567], ["C", 0.5, 0.8333, 0.4567], ["C", 0.5, 0.3333, 0.4567], ["C", 0.6667, 0.6667, 0.4567], ["C", 0.8333, 0.0, 0.4567], ["C", 0.6667, 0.1667, 0.4567], ["C", 0.8333, 0.5, 0.4567], ["C", 0.0, 0.8333, 0.4567], ["C", 0.0, 0.3333, 0.4567], ["Si", 0.1667, 0.6667, 0.417], ["Si", 0.3333, 0.0, 0.417], ["Si", 0.1667, 0.1667, 0.417], ["Si", 0.3333, 0.5, 0.417], ["Si", 0.5, 0.8333, 0.417], ["Si", 0.5, 0.3333, 0.417], ["Si", 0.6667, 0.6667, 0.417], ["Si", 0.8333, 0.0, 0.417], ["Si", 0.6667, 0.1667, 0.417], ["Si", 0.8333, 0.5, 0.417], ["Si", 0.0, 0.8333, 0.417], ["Si", 0.0, 0.3333, 0.417], ["C", 1.0, 0.5, 0.4039], ["C", 0.1667, 0.8333, 0.4039], ["C", 0.0, 0.0, 0.4039], ["C", 0.1667, 0.3333, 0.4039], ["C", 0.3333, 0.6667, 0.4039], ["C", 0.3333, 0.1667, 0.4039], ["C", 0.5, 0.5, 0.4039], ["C", 0.6667, 0.8333, 0.4039], ["C", 0.5, 1.0, 0.4039], ["C", 0.6667, 0.3333, 0.4039], ["C", 0.8333, 0.6667, 0.4039], ["C", 0.8333, 0.1667, 0.4039], ["Si", 1.0, 0.5, 0.3642], ["Si", 0.1667, 0.8333, 0.3642], ["Si", 0.0, 0.0, 0.3642], ["Si", 0.1667, 0.3333, 0.3642], ["Si", 0.3333, 0.6667, 0.3642], ["Si", 0.3333, 0.1667, 0.3642], ["Si", 0.5, 0.5, 0.3642], ["Si", 0.6667, 0.8333, 0.3642], ["Si", 0.5, 1.0, 0.3642], ["Si", 0.6667, 0.3333, 0.3642], ["Si", 0.8333, 0.6667, 0.3642], ["Si", 0.8333, 0.1667, 0.3642], ["C", 0.1667, 0.6667, 0.3509], ["C", 0.3333, 0.0, 0.3509], ["C", 0.1667, 0.1667, 0.3509], ["C", 0.3333, 0.5, 0.3509], ["C", 0.5, 0.8333, 0.3509], ["C", 0.5, 0.3333, 0.3509], ["C", 0.6667, 0.6667, 0.3509], ["C", 0.8333, 0.0, 0.3509], ["C", 0.6667, 0.1667, 0.3509], ["C", 0.8333, 0.5, 0.3509], ["C", 0.0, 0.8333, 0.3509], ["C", 0.0, 0.3333, 0.3509], ["H", 0.1667, 0.6667, 0.3284], ["H", 0.3333, 0.0, 0.3284], ["H", 0.1667, 0.1667, 0.3284], ["H", 0.3333, 0.5, 0.3284], ["H", 0.5, 0.8333, 0.3284], ["H", 0.5, 0.3333, 0.3284], ["H", 0.6667, 0.6667, 0.3284], ["H", 0.8333, 0.0, 0.3284], ["H", 0.6667, 0.1667, 0.3284], ["H", 0.8333, 0.5, 0.3284], ["H", 0.0, 0.8333, 0.3284], ["H", 0.0, 0.3333, 0.3284], ["Si", 0.9948, 0.4992, 0.9993], ["Si", 0.1663, 0.8404, 0.9996], ["Si", 0.9975, 0.0026, 0.0015], ["Si", 0.1688, 0.3363, 0.9987], ["Si", 0.337, 0.6665, 0.9985], ["Si", 0.3296, 0.1677, 0.0008], ["Si", 0.5012, 0.5075, 0.0006], ["Si", 0.6623, 0.8291, 0.9989], ["Si", 0.4988, 0.0008, 0.9993], ["Si", 0.6658, 0.3356, 0.0006], ["Si", 0.8328, 0.6669, 0.0007], ["Si", 0.8343, 0.1705, 0.9978], ["C", 0.1665, 0.6692, 0.01], ["C", 0.3326, 0.0022, 0.0134], ["C", 0.1652, 0.1684, 0.0139], ["C", 0.3333, 0.5021, 0.0136], ["C", 0.4988, 0.8335, 0.013], ["C", 0.4978, 0.3352, 0.0122], ["C", 0.669, 0.6691, 0.0139], ["C", 0.8293, 0.0003, 0.0119], ["C", 0.6666, 0.1687, 0.0124], ["C", 0.8324, 0.5008, 0.0141], ["C", 0.9989, 0.8345, 0.0134], ["C", 0.0003, 0.3361, 0.0123], ["Si", 0.167, 0.6671, 0.052], ["Si", 0.3331, 0.0002, 0.053], ["Si", 0.1665, 0.1673, 0.0532], ["Si", 0.3332, 0.5006, 0.0528], ["Si", 0.4999, 0.8331, 0.0525], ["Si", 0.4993, 0.3335, 0.0528], ["Si", 0.6671, 0.6675, 0.0531], ["Si", 0.832, 0.0, 0.0523], ["Si", 0.6671, 0.167, 0.0524], ["Si", 0.8332, 0.4997, 0.0533], ["Si", 0.9999, 0.8335, 0.0531], ["Si", 0.9999, 0.3338, 0.0523], ["C", 0.1667, 0.5, 0.066], ["C", 0.3333, 0.8333, 0.066], ["C", 0.1667, 1.0, 0.066], ["C", 0.3333, 0.3333, 0.066], ["C", 0.5, 0.6667, 0.066], ["C", 0.5, 0.1667, 0.066], ["C", 0.6667, 0.5, 0.066], ["C", 0.8333, 0.8333, 0.066], ["C", 0.6667, 1.0, 0.066], ["C", 0.8333, 0.3333, 0.066], ["C", 0.0, 0.6667, 0.066], ["C", 0.0, 0.1667, 0.066], ["Si", 0.1667, 0.5, 0.1058], ["Si", 0.3333, 0.8333, 0.1058], ["Si", 0.1667, 1.0, 0.1058], ["Si", 0.3333, 0.3333, 0.1058], ["Si", 0.5, 0.6667, 0.1058], ["Si", 0.5, 0.1667, 0.1058], ["Si", 0.6667, 0.5, 0.1058], ["Si", 0.8333, 0.8333, 0.1058], ["Si", 0.6667, 1.0, 0.1058], ["Si", 0.8333, 0.3333, 0.1058], ["Si", 0.0, 0.6667, 0.1058], ["Si", 0.0, 0.1667, 0.1058], ["C", 0.1667, 0.6667, 0.119], ["C", 0.3333, 0.0, 0.119], ["C", 0.1667, 0.1667, 0.119], ["C", 0.3333, 0.5, 0.119], ["C", 0.5, 0.8333, 0.119], ["C", 0.5, 0.3333, 0.119], ["C", 0.6667, 0.6667, 0.119], ["C", 0.8333, 0.0, 0.119], ["C", 0.6667, 0.1667, 0.119], ["C", 0.8333, 0.5, 0.119], ["C", 0.0, 0.8333, 0.119], ["C", 0.0, 0.3333, 0.119], ["Si", 0.1667, 0.6667, 0.1587], ["Si", 0.3333, 0.0, 0.1587], ["Si", 0.1667, 0.1667, 0.1587], ["Si", 0.3333, 0.5, 0.1587], ["Si", 0.5, 0.8333, 0.1587], ["Si", 0.5, 0.3333, 0.1587], ["Si", 0.6667, 0.6667, 0.1587], ["Si", 0.8333, 0.0, 0.1587], ["Si", 0.6667, 0.1667, 0.1587], ["Si", 0.8333, 0.5, 0.1587], ["Si", 0.0, 0.8333, 0.1587], ["Si", 0.0, 0.3333, 0.1587], ["C", 1.0, 0.5, 0.1718], ["C", 0.1667, 0.8333, 0.1718], ["C", 0.0, 0.0, 0.1718], ["C", 0.1667, 0.3333, 0.1718], ["C", 0.3333, 0.6667, 0.1718], ["C", 0.3333, 0.1667, 0.1718], ["C", 0.5, 0.5, 0.1718], ["C", 0.6667, 0.8333, 0.1718], ["C", 0.5, 1.0, 0.1718], ["C", 0.6667, 0.3333, 0.1718], ["C", 0.8333, 0.6667, 0.1718], ["C", 0.8333, 0.1667, 0.1718], ["Si", 1.0, 0.5, 0.2116], ["Si", 0.1667, 0.8333, 0.2116], ["Si", 0.0, 0.0, 0.2116], ["Si", 0.1667, 0.3333, 0.2116], ["Si", 0.3333, 0.6667, 0.2116], ["Si", 0.3333, 0.1667, 0.2116], ["Si", 0.5, 0.5, 0.2116], ["Si", 0.6667, 0.8333, 0.2116], ["Si", 0.5, 1.0, 0.2116], ["Si", 0.6667, 0.3333, 0.2116], ["Si", 0.8333, 0.6667, 0.2116], ["Si", 0.8333, 0.1667, 0.2116], ["C", 0.1667, 0.6667, 0.2248], ["C", 0.3333, 0.0, 0.2248], ["C", 0.1667, 0.1667, 0.2248], ["C", 0.3333, 0.5, 0.2248], ["C", 0.5, 0.8333, 0.2248], ["C", 0.5, 0.3333, 0.2248], ["C", 0.6667, 0.6667, 0.2248], ["C", 0.8333, 0.0, 0.2248], ["C", 0.6667, 0.1667, 0.2248], ["C", 0.8333, 0.5, 0.2248], ["C", 0.0, 0.8333, 0.2248], ["C", 0.0, 0.3333, 0.2248], ["H", 0.1667, 0.6667, 0.2473], ["H", 0.3333, 0.0, 0.2473], ["H", 0.1667, 0.1667, 0.2473], ["H", 0.3333, 0.5, 0.2473], ["H", 0.5, 0.8333, 0.2473], ["H", 0.5, 0.3333, 0.2473], ["H", 0.6667, 0.6667, 0.2473], ["H", 0.8333, 0.0, 0.2473], ["H", 0.6667, 0.1667, 0.2473], ["H", 0.8333, 0.5, 0.2473], ["H", 0.0, 0.8333, 0.2473], ["H", 0.0, 0.3333, 0.2473], ["O", 0.1811, 0.8621, 0.6086], ["Si", 0.6685, 0.0028, 0.6239], ["O", 0.0777, 0.2197, 0.8967], ["O", 0.1421, 0.0246, 0.9201], ["O", 0.0541, 0.9885, 0.7107], ["O", 0.7061, 0.9585, 0.7749], ["O", 0.1798, 0.7668, 0.7885], ["O", 0.0104, 0.5057, 0.6119], ["O", 0.0153, 0.9955, 0.6101], ["O", 0.3, 0.3356, 0.7507], ["O", 0.4886, 0.2349, 0.7049], ["O", 0.8033, 0.772, 0.8143], ["O", 0.5478, 0.3305, 0.7562], ["Ca", 0.3917, 0.0688, 0.8711], ["Si", 0.6531, 0.1825, 0.8332], ["Si", 0.1568, 0.015, 0.9534], ["O", 0.7546, 0.745, 0.6563], ["O", 0.529, 0.0081, 0.6104], ["Ca", 0.5125, 0.9882, 0.7845], ["O", 0.1286, 0.4946, 0.7914], ["O", 0.1752, 0.337, 0.9654], ["Si", 0.4925, 0.6637, 0.9445], ["O", 0.6904, 0.2177, 0.7998], ["O", 0.6849, 0.3478, 0.6113], ["Ca", 0.9783, 0.5928, 0.7105], ["Ca", 0.948, 0.1279, 0.8505], ["Ca", 0.1678, 0.6965, 0.6395], ["Si", 0.7205, 0.7452, 0.8446], ["Si", 0.5056, 0.3755, 0.6875], ["O", 0.5107, 0.5309, 0.9668], ["O", 0.6769, 0.9788, 0.6565], ["Ca", 0.2695, 0.4598, 0.8868], ["Ca", 0.5451, 0.8662, 0.8745], ["O", 0.7237, 0.6127, 0.8611], ["Ca", 0.6022, 0.7239, 0.7875], ["O", 0.2089, 0.7614, 0.6876], ["O", 0.3532, 0.3672, 0.684], ["Si", 0.936, 0.8701, 0.7321], ["O", 0.5614, 0.589, 0.746], ["Ca", 0.1368, 0.2495, 0.715], ["O", 0.6664, 0.8594, 0.609], ["Ca", 0.8066, 0.4354, 0.8726], ["O", 0.8392, 0.1764, 0.9639], ["Ca", 0.2544, 0.9911, 0.6931], ["O", 0.0127, 0.0034, 0.967], ["O", 0.083, 0.5019, 0.8995], ["Si", 0.1375, 0.6536, 0.8823], ["Ca", 0.9268, 0.9778, 0.6675], ["O", 0.168, 0.8726, 0.9644], ["Si", 0.879, 0.0582, 0.7716], ["O", 0.9661, 0.145, 0.7997], ["Ca", 0.338, 0.8459, 0.9321], ["Si", 0.7152, 0.3798, 0.6447], ["O", 0.7885, 0.8906, 0.8641], ["Ca", 0.48, 0.3605, 0.9335], ["O", 0.9442, 0.9488, 0.7625], ["O", 0.9574, 0.7376, 0.7411], ["O", 0.7975, 0.2229, 0.8517], ["O", 0.8323, 0.672, 0.6082], ["Ca", 0.6604, 0.0189, 0.936], ["O", 0.3527, 0.6638, 0.9638], ["O", 0.5222, 0.0101, 0.8351], ["O", 0.7692, 0.2838, 0.6601], ["Si", 0.6181, 0.6582, 0.7141], ["Ca", 0.8864, 0.3351, 0.7729], ["O", 0.983, 0.2045, 0.6796], ["Ca", 0.33, 0.3123, 0.6366], ["O", 0.8377, 0.6505, 0.9661], ["O", 0.2, 0.0748, 0.6551], ["O", 0.1588, 0.3245, 0.6112], ["O", 0.5098, 0.6949, 0.6978], ["O", 0.4922, 0.9991, 0.9658], ["Ca", 0.3588, 0.7488, 0.7199], ["O", 0.8411, 0.5473, 0.6542], ["O", 0.3829, 0.7215, 0.7725], ["Si", 0.1717, 0.1394, 0.8933], ["O", 0.2653, 0.4022, 0.8403], ["Ca", 0.3056, 0.6218, 0.827], ["O", 0.4976, 0.5123, 0.6121], ["O", 0.4691, 0.4637, 0.7938], ["O", 0.6429, 0.8059, 0.9647], ["O", 0.5594, 0.3573, 0.6563], ["Si", 0.1496, 0.9834, 0.6258], ["Ca", 0.9798, 0.3123, 0.6392], ["Si", 0.5828, 0.2371, 0.7335], ["O", 0.5103, 0.0235, 0.9017], ["O", 0.2995, 0.1299, 0.6083], ["Ca", 0.4962, 0.4325, 0.8412], ["O", 0.5499, 0.6976, 0.8367], ["Ca", 0.5323, 0.693, 0.6445], ["O", 0.3409, 0.6821, 0.6131], ["Si", 0.8572, 0.6981, 0.6413], ["O", 0.8146, 0.1427, 0.6097], ["O", 0.438, 0.5341, 0.9202], ["Si", 0.4651, 0.4227, 0.7611], ["Si", 0.822, 0.5032, 0.9515], ["O", 0.0146, 0.6353, 0.8596], ["O", 0.3097, 0.1548, 0.9652], ["O", 0.7755, 0.8092, 0.7174], ["Ca", 0.2004, 0.3266, 0.7959], ["O", 0.583, 0.2762, 0.8476], ["O", 0.6361, 0.5273, 0.7001], ["Ca", 0.7694, 0.1512, 0.6971], ["O", 0.3455, 0.2515, 0.8924], ["O", 0.1204, 0.0329, 0.8661], ["Ca", 0.9658, 0.8005, 0.8838], ["O", 0.9648, 0.4938, 0.9641], ["Si", 0.2026, 0.6452, 0.7729], ["Ca", 0.0257, 0.3386, 0.9355], ["O", 0.9256, 0.1761, 0.7458], ["O", 0.7914, 0.4899, 0.9189], ["O", 0.1622, 0.7921, 0.9009], ["O", 0.5177, 0.7913, 0.9211], ["O", 0.0242, 0.8239, 0.6477], ["O", 0.6761, 0.3612, 0.9658], ["O", 0.2962, 0.6911, 0.8692], ["Ca", 0.9946, 0.7997, 0.7914], ["O", 0.1392, 0.5963, 0.741], ["O", 0.7576, 0.3236, 0.7283], ["O", 0.5141, 0.0644, 0.7383]]}, "structure_after_r2scan": {"lattice_angstrom": [[9.228, 5.328, 0.0], [-9.228, 5.328, 0.0], [0.0, 0.0, 47.597]], "sites_fractional": [["Si", 0.0025, 0.5012, 0.5779], ["Si", 0.1707, 0.8356, 0.5736], ["Si", 0.0027, 0.9995, 0.5751], ["Si", 0.1673, 0.3321, 0.5772], ["Si", 0.3361, 0.6674, 0.5786], ["Si", 0.3302, 0.1613, 0.5745], ["Si", 0.4989, 0.5013, 0.5785], ["Si", 0.6665, 0.8338, 0.5742], ["Si", 0.5031, 0.0002, 0.5751], ["Si", 0.6705, 0.3361, 0.5766], ["Si", 0.8341, 0.667, 0.5746], ["Si", 0.8324, 0.1641, 0.5746], ["C", 0.1689, 0.6669, 0.5637], ["C", 0.3379, 0.0002, 0.5615], ["C", 0.1666, 0.1666, 0.562], ["C", 0.3332, 0.5002, 0.5639], ["C", 0.4998, 0.8326, 0.5623], ["C", 0.5003, 0.333, 0.5646], ["C", 0.666, 0.6663, 0.5631], ["C", 0.8358, 0.9994, 0.5624], ["C", 0.6681, 0.1686, 0.5625], ["C", 0.8357, 0.5006, 0.563], ["C", 0.0017, 0.8334, 0.5619], ["C", 0.9997, 0.3326, 0.5638], ["Si", 0.1671, 0.6661, 0.5234], ["Si", 0.3347, 0.0, 0.5223], ["Si", 0.1665, 0.1671, 0.5227], ["Si", 0.3333, 0.5002, 0.5239], ["Si", 0.499, 0.8324, 0.5229], ["Si", 0.4999, 0.3336, 0.5237], ["Si", 0.6655, 0.6661, 0.5231], ["Si", 0.8343, 1.0, 0.5226], ["Si", 0.6668, 0.1673, 0.5228], ["Si", 0.834, 0.4998, 0.5232], ["Si", 0.0001, 0.8332, 0.5224], ["Si", 1.0, 0.3334, 0.5235], ["C", 0.1667, 0.5, 0.5097], ["C", 0.3333, 0.8333, 0.5097], ["C", 0.1667, 1.0, 0.5097], ["C", 0.3333, 0.3333, 0.5097], ["C", 0.5, 0.6667, 0.5097], ["C", 0.5, 0.1667, 0.5097], ["C", 0.6667, 0.5, 0.5097], ["C", 0.8333, 0.8333, 0.5097], ["C", 0.6667, 1.0, 0.5097], ["C", 0.8333, 0.3333, 0.5097], ["C", 0.0, 0.6667, 0.5097], ["C", 0.0, 0.1667, 0.5097], ["Si", 0.1667, 0.5, 0.47], ["Si", 0.3333, 0.8333, 0.47], ["Si", 0.1667, 1.0, 0.47], ["Si", 0.3333, 0.3333, 0.47], ["Si", 0.5, 0.6667, 0.47], ["Si", 0.5, 0.1667, 0.47], ["Si", 0.6667, 0.5, 0.47], ["Si", 0.8333, 0.8333, 0.47], ["Si", 0.6667, 1.0, 0.47], ["Si", 0.8333, 0.3333, 0.47], ["Si", 0.0, 0.6667, 0.47], ["Si", 0.0, 0.1667, 0.47], ["C", 0.1667, 0.6667, 0.4567], ["C", 0.3333, 0.0, 0.4567], ["C", 0.1667, 0.1667, 0.4567], ["C", 0.3333, 0.5, 0.4567], ["C", 0.5, 0.8333, 0.4567], ["C", 0.5, 0.3333, 0.4567], ["C", 0.6667, 0.6667, 0.4567], ["C", 0.8333, 0.0, 0.4567], ["C", 0.6667, 0.1667, 0.4567], ["C", 0.8333, 0.5, 0.4567], ["C", 0.0, 0.8333, 0.4567], ["C", 0.0, 0.3333, 0.4567], ["Si", 0.1667, 0.6667, 0.417], ["Si", 0.3333, 0.0, 0.417], ["Si", 0.1667, 0.1667, 0.417], ["Si", 0.3333, 0.5, 0.417], ["Si", 0.5, 0.8333, 0.417], ["Si", 0.5, 0.3333, 0.417], ["Si", 0.6667, 0.6667, 0.417], ["Si", 0.8333, 0.0, 0.417], ["Si", 0.6667, 0.1667, 0.417], ["Si", 0.8333, 0.5, 0.417], ["Si", 0.0, 0.8333, 0.417], ["Si", 0.0, 0.3333, 0.417], ["C", 1.0, 0.5, 0.4039], ["C", 0.1667, 0.8333, 0.4039], ["C", 0.0, 0.0, 0.4039], ["C", 0.1667, 0.3333, 0.4039], ["C", 0.3333, 0.6667, 0.4039], ["C", 0.3333, 0.1667, 0.4039], ["C", 0.5, 0.5, 0.4039], ["C", 0.6667, 0.8333, 0.4039], ["C", 0.5, 1.0, 0.4039], ["C", 0.6667, 0.3333, 0.4039], ["C", 0.8333, 0.6667, 0.4039], ["C", 0.8333, 0.1667, 0.4039], ["Si", 1.0, 0.5, 0.3642], ["Si", 0.1667, 0.8333, 0.3642], ["Si", 0.0, 0.0, 0.3642], ["Si", 0.1667, 0.3333, 0.3642], ["Si", 0.3333, 0.6667, 0.3642], ["Si", 0.3333, 0.1667, 0.3642], ["Si", 0.5, 0.5, 0.3642], ["Si", 0.6667, 0.8333, 0.3642], ["Si", 0.5, 1.0, 0.3642], ["Si", 0.6667, 0.3333, 0.3642], ["Si", 0.8333, 0.6667, 0.3642], ["Si", 0.8333, 0.1667, 0.3642], ["C", 0.1667, 0.6667, 0.3509], ["C", 0.3333, 0.0, 0.3509], ["C", 0.1667, 0.1667, 0.3509], ["C", 0.3333, 0.5, 0.3509], ["C", 0.5, 0.8333, 0.3509], ["C", 0.5, 0.3333, 0.3509], ["C", 0.6667, 0.6667, 0.3509], ["C", 0.8333, 0.0, 0.3509], ["C", 0.6667, 0.1667, 0.3509], ["C", 0.8333, 0.5, 0.3509], ["C", 0.0, 0.8333, 0.3509], ["C", 0.0, 0.3333, 0.3509], ["H", 0.1667, 0.6667, 0.3284], ["H", 0.3333, 0.0, 0.3284], ["H", 0.1667, 0.1667, 0.3284], ["H", 0.3333, 0.5, 0.3284], ["H", 0.5, 0.8333, 0.3284], ["H", 0.5, 0.3333, 0.3284], ["H", 0.6667, 0.6667, 0.3284], ["H", 0.8333, 0.0, 0.3284], ["H", 0.6667, 0.1667, 0.3284], ["H", 0.8333, 0.5, 0.3284], ["H", 0.0, 0.8333, 0.3284], ["H", 0.0, 0.3333, 0.3284], ["Si", 0.9941, 0.4972, 0.9996], ["Si", 0.1658, 0.8376, 0.0], ["Si", 0.9976, 0.0006, 0.0013], ["Si", 0.1683, 0.3341, 0.999], ["Si", 0.3356, 0.6644, 0.999], ["Si", 0.3293, 0.1657, 0.0012], ["Si", 0.5004, 0.5054, 0.0007], ["Si", 0.6612, 0.8271, 0.999], ["Si", 0.4974, 0.9983, 0.9992], ["Si", 0.6652, 0.334, 0.0005], ["Si", 0.8323, 0.6652, 0.0008], ["Si", 0.8328, 0.1677, 0.9979], ["C", 0.1656, 0.667, 0.0103], ["C", 0.3322, 0.0004, 0.0135], ["C", 0.1646, 0.1666, 0.014], ["C", 0.3327, 0.5003, 0.0137], ["C", 0.4981, 0.8321, 0.0131], ["C", 0.4974, 0.3338, 0.0122], ["C", 0.6684, 0.6672, 0.0138], ["C", 0.8292, 0.9983, 0.0117], ["C", 0.6654, 0.1669, 0.0122], ["C", 0.8317, 0.4991, 0.0141], ["C", 0.9982, 0.8327, 0.0134], ["C", 0.9994, 0.334, 0.0122], ["Si", 0.1668, 0.6667, 0.0521], ["Si", 0.3331, 0.9999, 0.053], ["Si", 0.1663, 0.1669, 0.0531], ["Si", 0.3332, 0.5002, 0.0528], ["Si", 0.4997, 0.8329, 0.0525], ["Si", 0.4992, 0.3332, 0.0527], ["Si", 0.6671, 0.6671, 0.0531], ["Si", 0.832, 0.9995, 0.0522], ["Si", 0.6668, 0.1666, 0.0523], ["Si", 0.833, 0.4994, 0.0533], ["Si", 0.9996, 0.8331, 0.053], ["Si", 0.9997, 0.3334, 0.0522], ["C", 0.1667, 0.5, 0.066], ["C", 0.3333, 0.8333, 0.066], ["C", 0.1667, 1.0, 0.066], ["C", 0.3333, 0.3333, 0.066], ["C", 0.5, 0.6667, 0.066], ["C", 0.5, 0.1667, 0.066], ["C", 0.6667, 0.5, 0.066], ["C", 0.8333, 0.8333, 0.066], ["C", 0.6667, 1.0, 0.066], ["C", 0.8333, 0.3333, 0.066], ["C", 0.0, 0.6667, 0.066], ["C", 0.0, 0.1667, 0.066], ["Si", 0.1667, 0.5, 0.1058], ["Si", 0.3333, 0.8333, 0.1058], ["Si", 0.1667, 1.0, 0.1058], ["Si", 0.3333, 0.3333, 0.1058], ["Si", 0.5, 0.6667, 0.1058], ["Si", 0.5, 0.1667, 0.1058], ["Si", 0.6667, 0.5, 0.1058], ["Si", 0.8333, 0.8333, 0.1058], ["Si", 0.6667, 1.0, 0.1058], ["Si", 0.8333, 0.3333, 0.1058], ["Si", 0.0, 0.6667, 0.1058], ["Si", 0.0, 0.1667, 0.1058], ["C", 0.1667, 0.6667, 0.119], ["C", 0.3333, 0.0, 0.119], ["C", 0.1667, 0.1667, 0.119], ["C", 0.3333, 0.5, 0.119], ["C", 0.5, 0.8333, 0.119], ["C", 0.5, 0.3333, 0.119], ["C", 0.6667, 0.6667, 0.119], ["C", 0.8333, 0.0, 0.119], ["C", 0.6667, 0.1667, 0.119], ["C", 0.8333, 0.5, 0.119], ["C", 0.0, 0.8333, 0.119], ["C", 0.0, 0.3333, 0.119], ["Si", 0.1667, 0.6667, 0.1587], ["Si", 0.3333, 0.0, 0.1587], ["Si", 0.1667, 0.1667, 0.1587], ["Si", 0.3333, 0.5, 0.1587], ["Si", 0.5, 0.8333, 0.1587], ["Si", 0.5, 0.3333, 0.1587], ["Si", 0.6667, 0.6667, 0.1587], ["Si", 0.8333, 0.0, 0.1587], ["Si", 0.6667, 0.1667, 0.1587], ["Si", 0.8333, 0.5, 0.1587], ["Si", 0.0, 0.8333, 0.1587], ["Si", 0.0, 0.3333, 0.1587], ["C", 1.0, 0.5, 0.1718], ["C", 0.1667, 0.8333, 0.1718], ["C", 0.0, 0.0, 0.1718], ["C", 0.1667, 0.3333, 0.1718], ["C", 0.3333, 0.6667, 0.1718], ["C", 0.3333, 0.1667, 0.1718], ["C", 0.5, 0.5, 0.1718], ["C", 0.6667, 0.8333, 0.1718], ["C", 0.5, 1.0, 0.1718], ["C", 0.6667, 0.3333, 0.1718], ["C", 0.8333, 0.6667, 0.1718], ["C", 0.8333, 0.1667, 0.1718], ["Si", 1.0, 0.5, 0.2116], ["Si", 0.1667, 0.8333, 0.2116], ["Si", 0.0, 0.0, 0.2116], ["Si", 0.1667, 0.3333, 0.2116], ["Si", 0.3333, 0.6667, 0.2116], ["Si", 0.3333, 0.1667, 0.2116], ["Si", 0.5, 0.5, 0.2116], ["Si", 0.6667, 0.8333, 0.2116], ["Si", 0.5, 1.0, 0.2116], ["Si", 0.6667, 0.3333, 0.2116], ["Si", 0.8333, 0.6667, 0.2116], ["Si", 0.8333, 0.1667, 0.2116], ["C", 0.1667, 0.6667, 0.2248], ["C", 0.3333, 0.0, 0.2248], ["C", 0.1667, 0.1667, 0.2248], ["C", 0.3333, 0.5, 0.2248], ["C", 0.5, 0.8333, 0.2248], ["C", 0.5, 0.3333, 0.2248], ["C", 0.6667, 0.6667, 0.2248], ["C", 0.8333, 0.0, 0.2248], ["C", 0.6667, 0.1667, 0.2248], ["C", 0.8333, 0.5, 0.2248], ["C", 0.0, 0.8333, 0.2248], ["C", 0.0, 0.3333, 0.2248], ["H", 0.1667, 0.6667, 0.2473], ["H", 0.3333, 0.0, 0.2473], ["H", 0.1667, 0.1667, 0.2473], ["H", 0.3333, 0.5, 0.2473], ["H", 0.5, 0.8333, 0.2473], ["H", 0.5, 0.3333, 0.2473], ["H", 0.6667, 0.6667, 0.2473], ["H", 0.8333, 0.0, 0.2473], ["H", 0.6667, 0.1667, 0.2473], ["H", 0.8333, 0.5, 0.2473], ["H", 0.0, 0.8333, 0.2473], ["H", 0.0, 0.3333, 0.2473], ["O", 0.1818, 0.8596, 0.6083], ["Si", 0.663, 0.997, 0.6235], ["O", 0.0729, 0.2024, 0.8976], ["O", 0.1525, 0.0174, 0.9203], ["O", 0.0391, 0.9622, 0.7105], ["O", 0.7015, 0.9281, 0.7757], ["O", 0.1736, 0.7352, 0.7882], ["O", 0.0109, 0.5026, 0.612], ["O", 0.0154, 0.9913, 0.6103], ["O", 0.2838, 0.2974, 0.7521], ["O", 0.4862, 0.2003, 0.7037], ["O", 0.7913, 0.7309, 0.8144], ["O", 0.5262, 0.2865, 0.756], ["Ca", 0.3792, 0.0404, 0.8715], ["Si", 0.6443, 0.1557, 0.834], ["Si", 0.1589, 0.01, 0.9537], ["O", 0.7576, 0.7415, 0.657], ["O", 0.5253, 0.0042, 0.61], ["Ca", 0.5057, 0.9535, 0.7862], ["O", 0.1174, 0.4632, 0.7886], ["O", 0.1752, 0.334, 0.9656], ["Si", 0.4853, 0.653, 0.9451], ["O", 0.6791, 0.186, 0.8003], ["O", 0.6848, 0.3421, 0.611], ["Ca", 0.0053, 0.5961, 0.7079], ["Ca", 0.9409, 0.1023, 0.8517], ["Ca", 0.1739, 0.6952, 0.6384], ["Si", 0.7094, 0.7119, 0.8446], ["Si", 0.5006, 0.3451, 0.688], ["O", 0.5094, 0.5273, 0.9667], ["O", 0.6623, 0.9677, 0.6562], ["Ca", 0.2598, 0.442, 0.8867], ["Ca", 0.538, 0.8429, 0.8746], ["O", 0.7073, 0.579, 0.8619], ["Ca", 0.5945, 0.6886, 0.7873], ["O", 0.218, 0.7544, 0.6866], ["O", 0.346, 0.333, 0.6863], ["Si", 0.9272, 0.8412, 0.7325], ["O", 0.5444, 0.5484, 0.7463], ["Ca", 0.1279, 0.2267, 0.7163], ["O", 0.6655, 0.8558, 0.609], ["Ca", 0.7978, 0.4148, 0.873], ["O", 0.8356, 0.1705, 0.9639], ["Ca", 0.2504, 0.978, 0.6931], ["O", 0.0151, 0.0012, 0.9667], ["O", 0.0779, 0.489, 0.8996], ["Si", 0.1325, 0.6376, 0.8814], ["Ca", 0.9371, 0.9726, 0.6665], ["O", 0.1671, 0.8668, 0.9647], ["Si", 0.8757, 0.0256, 0.7736], ["O", 0.9584, 0.1023, 0.8027], ["Ca", 0.3334, 0.8349, 0.9324], ["Si", 0.714, 0.3716, 0.6442], ["O", 0.7821, 0.8593, 0.8637], ["Ca", 0.4741, 0.3536, 0.9339], ["O", 0.9385, 0.9156, 0.7635], ["O", 0.959, 0.7135, 0.7401], ["O", 0.7896, 0.1985, 0.8524], ["O", 0.8322, 0.6695, 0.6084], ["Ca", 0.6564, 0.0065, 0.9367], ["O", 0.3488, 0.6586, 0.9642], ["O", 0.5141, 0.983, 0.836], ["O", 0.7733, 0.2792, 0.6594], ["Si", 0.6063, 0.624, 0.715], ["Ca", 0.8696, 0.3006, 0.7726], ["O", 0.981, 0.1939, 0.6793], ["Ca", 0.3296, 0.3072, 0.6373], ["O", 0.8375, 0.6482, 0.9661], ["O", 0.1979, 0.0662, 0.6551], ["O", 0.1607, 0.3201, 0.6113], ["O", 0.5027, 0.6661, 0.6982], ["O", 0.4883, 0.9922, 0.9656], ["Ca", 0.3736, 0.7534, 0.72], ["O", 0.8355, 0.5386, 0.6541], ["O", 0.3805, 0.6923, 0.7743], ["Si", 0.1706, 0.1266, 0.8932], ["O", 0.2494, 0.3766, 0.8402], ["Ca", 0.2951, 0.595, 0.8259], ["O", 0.4974, 0.5068, 0.6125], ["O", 0.4577, 0.4262, 0.7944], ["O", 0.6393, 0.8017, 0.9649], ["O", 0.5546, 0.3374, 0.6562], ["Si", 0.1522, 0.9811, 0.6252], ["Ca", 0.9823, 0.307, 0.6384], ["Si", 0.5579, 0.1876, 0.7343], ["O", 0.5064, 0.0067, 0.9015], ["O", 0.2999, 0.1281, 0.6084], ["Ca", 0.4784, 0.399, 0.8428], ["O", 0.5404, 0.6683, 0.8364], ["Ca", 0.5362, 0.6902, 0.6446], ["O", 0.3435, 0.6786, 0.6129], ["Si", 0.8571, 0.6915, 0.6415], ["O", 0.811, 0.1374, 0.6099], ["O", 0.4238, 0.5208, 0.9209], ["Si", 0.4495, 0.3838, 0.7618], ["Si", 0.8228, 0.5017, 0.9516], ["O", 0.0062, 0.6156, 0.8591], ["O", 0.31, 0.1511, 0.9655], ["O", 0.7612, 0.7733, 0.7204], ["Ca", 0.185, 0.294, 0.7962], ["O", 0.5732, 0.2489, 0.8478], ["O", 0.6297, 0.4966, 0.7009], ["Ca", 0.7614, 0.1352, 0.6938], ["O", 0.3436, 0.2427, 0.891], ["O", 0.1146, 0.0155, 0.8668], ["Ca", 0.9564, 0.779, 0.8838], ["O", 0.9644, 0.4909, 0.9642], ["Si", 0.2012, 0.6183, 0.7718], ["Ca", 0.0226, 0.3298, 0.9363], ["O", 0.9318, 0.1519, 0.7494], ["O", 0.7971, 0.4909, 0.9187], ["O", 0.1635, 0.7816, 0.8989], ["O", 0.5137, 0.779, 0.9212], ["O", 0.0253, 0.8144, 0.648], ["O", 0.6755, 0.3606, 0.9656], ["O", 0.2886, 0.6698, 0.8679], ["Ca", 0.9843, 0.7609, 0.7914], ["O", 0.1547, 0.5866, 0.7387], ["O", 0.7309, 0.258, 0.7311], ["O", 0.4707, 0.0128, 0.739]]}, "definitions": "The barrier for holes is the channel's valence edge less the insulator's, and that for electrons is the insulator's conduction edge less the channel's. By our own rule, the glass's valence edge passes over one filled level for every 20 anions, which in oxides usually puts it 0.2 to 0.7 eV under the highest, and with nitrogen can put it further. Its conduction edge passes over up to as many empty levels that are spread over fewer than ten atoms.", "run_times": ["r²SCAN and HSE06 on the channel's crystal (8 atoms): 8 s on 16 vCPUs (Intel Xeon).", "melt, quench and vibrations of the glass with PET-MAD, 6 runs (113 atoms): 1,828 to 2,548 s each on 4 vCPUs (AMD EPYC).", "r²SCAN relaxation of the glass in the DFT code, 6 runs (113 atoms): 233 to 663 s each on 16 vCPUs (AMD EPYC, Intel Xeon).", "levels of the glass in the DFT code, once with HSE06 and twice with dielectric-dependent PBE0, 6 runs (113 atoms): 206 to 513 s each on 16 vCPUs (AMD EPYC, Intel Xeon).", "melt and quench of the insulator on the channel with PET-MAD, 10 runs (288 atoms): 1,222 to 1,606 s each on 16 vCPUs (AMD EPYC).", "r²SCAN relaxation of the stack in the DFT code, 10 runs (384 atoms): 162 to 609 s each on 16 vCPUs (AMD EPYC, Intel Xeon)."]}